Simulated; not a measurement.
{"formula": "La2GaBi4", "space_group": "P-4m2", "property": "Bader charges", "method": {"name": "r²SCAN+rVV10, with Bader's analysis of the density", "program": "our DFT code", "known_error": "In our tests on over 100 crystals, our DFT code's and VASP's mean charges of an element differed by 0.01 e in the median, and by about 0.3 e at most, in perchlorates, where our DFT code's match a calculation with all the electrons."}, "notes": ["Sites are numbered by element in the order of the structure's list, and are given only where an element's atoms differ by 0.05 e or more.", "A Bader charge is not an oxidation state: in a salt it's usually smaller, and in an alloy it also counts how the atoms share the space.", "Our own script averages the atoms' charges, and gives any maximum of the density on a bond between two like atoms of a non-metal or metalloid to those atoms.", "Electrons between the atoms, as in an electride, count as an atom's unless the density has a maximum there.", "The values leave out spin–orbit coupling."], "values": {"mean_charges_e": {"La": 1.46, "Ga": -0.16, "Bi": -0.69}, "charges_of_unlike_sites_e": {"Bi1": -0.59, "Bi2": -0.59, "Bi3": -0.79}, "mean_basin_volumes_Å3": {"La": 24.4, "Ga": 21.6, "Bi": 36.6}}, "structure": {"cell": {"a": 4.624, "c": 10.126}, "sites": [["La", "2g", 0, 0.5, 0.2459], ["Ga", "1a", 0, 0, 0], ["Bi", "1c", 0.5, 0.5, 0.5], ["Bi", "1d", 0, 0, 0.5], ["Bi", "2g", 0, 0.5, 0.8405]], "relaxed_in": "r²SCAN+rVV10", "starting_structure": "a calculated one from the Alexandria database"}, "ground_state": {"method": "r²SCAN+rVV10", "program": "our DFT code", "energy_above_hull_meV_per_atom": 37, "magnetic_order": "none"}, "run_times": {"this_property": ["Our DFT code, r²SCAN+rVV10 single point with Bader charges (7 atoms, 432 k-points): 33 s on 4 vCPUs (AMD EPYC)."]}}